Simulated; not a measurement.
{"material": "amorphous WO₃", "defect": "interstitial O", "method": "These results are calculated by density functional theory, in the hybrid HSE06 unless a key names another functional. The film is modelled by 6 periodic cells, with no surface, which were chosen from 7 for a low energy and a wide gap. First the learned potential PET-MAD-S 1.6 quenched them from the melt at about 70 K/ps, with springs to keep hot anions from pairing. r²SCAN then aged each by keeping whichever of over 100 local disturbances lowered it, and r²SCAN+rVV10 relaxed it to zero stress. Plain r²SCAN then relaxed its atoms once more. Each site is a random hollow of a cell. The film only relaxes about the defect, and isn't melted or annealed with it. The search can move the defect by a bond or more, and to another place at each charge. Our plane-wave PAW DFT code relaxed each charge at fixed volume and spin, first in r²SCAN (500 eV) from distorted starts and from the neighbouring charges' structures, and then in HSE06 (450 eV) from the best of those, at Γ. Spin–orbit coupling and zero-point motion are left out. Charged cells have Kumagai and Oba's correction, and vertical levels that of Gake et al., both in our own code, with the film's dielectric constants from perturbation theory in r²SCAN, at Γ in one to three of its cells.", "known_error": "In our tests, mostly on vacancies, H and main-group guests in oxides and nitrides, a site's thermodynamic level in HSE06 moved by 0.05 eV in VASP at the same structures (root mean square), by 0.2 in a cell four times as large, and by 0.2 with 60% more starts, which moved a mean of six sites by 0.1. Most hardly moved, and a few by 1 eV or more. Those starts moved HSE06's vertical levels by 0.4 eV, and formation energies in both HSE06 and r²SCAN by 0.2, apart from two sites in Si₃N₄. Where we compared them, HSE06's gaps of such cells lay from about 1.5 eV under measured ones (SiO₂ and AlN) to about 1 over (Nb₂O₅), so whether a level near an edge is in a real film's gap isn't settled.", "check_against_measurements": "In HSE06, eleven vertical levels in amorphous oxides were 0.9 eV from measured absorption, photoemission and detrapping energies (root mean square), which misses our bar of 0.6, though an absorption also has the attraction that these leave out. The error in a change was 1.2 eV, against 2.1 for predicting none. HSE06's thermodynamic levels in two silicate glasses failed against redox potentials in melts: under 80% of pairs were in order, and changes were worse than predicting none. A melt compensates each charge and these cells don't, and the errors follow the defect's charge, by about 1 eV for each unit.", "definitions": "A level is the Fermi level at which two relaxed charges are equal in energy, whatever barrier lies between them. A vertical level keeps the atoms of its first charge, and has no attraction between electron and hole. Each method's edges are its own highest filled and lowest empty levels of the same cell with nothing added. They can be tail states, and they and the film's own traps can lie on the miscoordinated atoms that a fast quench leaves. U is the level at which a charge gains an electron less that at which it loses one. It is given only at sites where every carrier is on or beside the defect, so its mean needn't be the difference of the mean levels. A carrier counts as spread if under about half of it lies in a sphere of 15 atoms' volume. So small a cell can't hold a shallow, hydrogen-like state. A state with no unpaired electron is spin-restricted. Each method has its own state of each charge, which is the lowest that it found, except that one with a spread carrier has to be 0.7 eV lower to count, and one with a carrier trapped elsewhere 0.5 eV. Charges that weren't tried can be lower, as the film itself can trap further carriers. A bond is any contact within 0.45 Å of the covalent radii's sum that no third atom bridges at over 80°. Formation energies have the Fermi level at the method's own valence edge, and exchange atoms with O₂ molecules. They leave out what the glass itself gained, where undoing the defect shows a gain. An atom's spin or share is that in its Voronoi cell.", "charges_tried": ["+1", "0", "−1", "−2"], "site": "4 of 6", "place_angstrom": [1.13, 3.22, 12.5], "the_host_cells_atoms_by_number_of_bonds_in_r2scan": {"O": {"1": 19, "2": 57, "3": 5}, "W": {"4": 2, "5": 10, "6": 15}}, "structure_before_relaxing_made_from_the_r2scan_host": {"lattice_angstrom": [[11.431, 1.325, -2.055], [1.124, 13.928, 0.415], [-1.978, 0.511, 13.514]], "positions_angstrom": {"O1": [3.2, 6.25, 3.5], "O2": [7.05, 8.84, 0.23], "O3": [9.49, 2.51, 4.41], "O4": [0.54, 2.2, 6.27], "O5": [6.34, 2.39, -1.17], "O6": [10.69, 13.88, 4.27], "O7": [8.64, 14.05, 0.04], "O8": [5.62, 5.25, 11.25], "O9": [0.98, 9.41, 4.62], "O10": [8.27, 1.35, 2.01], "O11": [3.56, 6.27, 8.43], "O12": [8.55, 11.13, 5.32], "O13": [7.26, 13.14, 9.06], "O14": [10.4, 10.38, 7.37], "O15": [6.37, 2.67, 10.23], "O16": [5.33, 1.61, 7.97], "O17": [4.33, 9.61, 0.04], "O18": [4.48, 1.86, 2.09], "O19": [3.82, 9.11, 11.07], "O20": [3.67, 11.25, 3.36], "O21": [5.76, 5.22, 2.84], "O22": [-1.03, 11.6, 11.12], "O23": [11.24, 13.14, 6.63], "O24": [1.69, 2.3, 2.77], "O25": [0.17, 7.89, 0.88], "O26": [0.58, 6.69, 4.61], "O27": [1.44, 10.35, 10.63], "O28": [2.45, 7.39, 6.14], "O29": [1.41, 13.64, 7.34], "O30": [6.01, 12.01, 4.44], "O31": [4.66, 12.46, 0.79], "O32": [6.53, 11.62, 7.15], "O33": [4.87, 10.56, 9.06], "O34": [4.22, 13.76, 3.25], "O35": [3.7, 3.9, 9.62], "O36": [6.01, 10.63, 2.2], "O37": [5.68, 4.47, 7.84], "O38": [2.9, 1.15, 5.2], "O39": [2.17, 9.23, 2.4], "O40": [11.5, 11.4, 4.9], "O41": [1.48, 4.35, 5.12], "O42": [3.83, 5.21, 6.0], "O43": [-1.5, 8.32, 5.34], "O44": [10.07, 16.51, 0.05], "O45": [10.23, 1.67, 7.07], "O46": [4.93, 12.65, 12.96], "O47": [3.14, -0.08, 7.71], "O48": [6.78, 2.59, 3.75], "O49": [1.82, 11.63, 5.4], "O50": [3.94, 4.29, 1.57], "O51": [3.28, 2.9, 7.21], "O52": [2.55, 8.77, 8.72], "O53": [7.66, 11.94, 13.48], "O54": [3.45, 11.89, 10.87], "O55": [3.1, 14.53, 11.92], "O56": [1.32, 12.4, 12.23], "O57": [5.68, 14.54, 10.8], "O58": [2.41, 15.31, 9.29], "O59": [2.36, 11.25, 8.11], "O60": [0.99, 11.76, 2.71], "O61": [1.59, 10.38, 0.25], "O62": [7.95, 1.19, 8.62], "O63": [6.45, 11.77, 10.97], "O64": [7.92, 1.33, 5.91], "O65": [0.25, 7.52, 7.42], "O66": [6.55, 3.11, 1.23], "O67": [6.94, -0.07, 11.0], "O68": [8.9, 12.85, 7.01], "O69": [6.73, 13.31, 2.24], "O70": [5.19, 7.74, 2.18], "O71": [1.44, 5.14, 7.63], "O72": [2.03, 8.49, -1.16], "O73": [3.29, 6.58, 13.56], "O74": [4.15, 3.15, 4.1], "O75": [2.82, 6.93, 0.98], "O76": [1.2, 6.7, 9.9], "O77": [-1.05, 4.84, 6.06], "O78": [6.34, 14.09, 6.29], "O79": [-0.59, 3.18, 8.2], "O80": [7.76, 10.2, 9.12], "O81": [8.13, 13.72, 4.56], "W82": [-0.1, 1.39, 7.91], "W83": [6.54, 11.37, 9.06], "W84": [9.46, 15.22, 4.28], "W85": [5.48, 3.41, 2.76], "W86": [1.13, 11.89, 7.05], "W87": [3.16, 12.92, 12.4], "W88": [1.75, 8.44, 0.72], "W89": [5.01, 3.72, 10.87], "W90": [3.12, 1.65, 3.37], "W91": [6.05, 0.86, 9.54], "W92": [7.59, 1.82, 0.3], "W93": [2.4, 5.95, 5.01], "W94": [10.13, 11.55, 6.18], "W95": [0.28, 10.89, 12.04], "W96": [0.15, 8.14, 5.63], "W97": [5.65, 9.17, 1.14], "W98": [1.84, 7.11, 8.4], "W99": [6.77, 12.91, 12.43], "W100": [3.19, 10.18, 9.94], "W101": [3.9, 1.12, 6.79], "W102": [1.99, 10.71, 3.57], "W103": [5.31, 12.41, 2.5], "W104": [9.91, 14.45, 7.63], "W105": [0.3, 4.03, 6.68], "W106": [4.0, 4.58, 7.75], "W107": [4.41, 6.02, 1.5], "W108": [7.2, 12.54, 5.62], "O109": [1.13, 3.22, 12.5]}}, "gap_in_hse06_ev": 3.85, "gap_in_r2scan_ev": 2.79, "levels": [{"charges": "+1/0", "above_valence_edge_in_hse06_ev": 2.26, "below_conduction_edge_in_hse06_ev": 1.6, "above_valence_edge_in_r2scan_ev": 1.48}, {"charges": "0/−1", "above_valence_edge_in_hse06_ev": 2.95, "below_conduction_edge_in_hse06_ev": 0.9, "above_valence_edge_in_r2scan_ev": 2.17, "notes_on_hse06": ["Here neither charge is the lowest anywhere in the gap."]}, {"charges": "−1/−2", "above_valence_edge_in_hse06_ev": 1.28, "below_conduction_edge_in_hse06_ev": 2.57, "above_valence_edge_in_r2scan_ev": 0.65}, {"charges": "0/−2", "above_valence_edge_in_hse06_ev": 2.12, "below_conduction_edge_in_hse06_ev": 1.74, "above_valence_edge_in_r2scan_ev": 1.41}, {"charges": "+1/−2", "above_valence_edge_in_hse06_ev": 2.16, "below_conduction_edge_in_hse06_ev": 1.69, "above_valence_edge_in_r2scan_ev": 1.43}], "vertical_levels": [{"from_charge": "+1", "to_charge": "0", "above_valence_edge_in_hse06_ev": 4.03, "below_conduction_edge_in_hse06_ev": -0.18, "notes_on_hse06": ["Here it lies within the conduction band."]}, {"from_charge": "0", "to_charge": "+1", "above_valence_edge_in_hse06_ev": 0.29, "below_conduction_edge_in_hse06_ev": 3.57}, {"from_charge": "−1", "to_charge": "−2", "above_valence_edge_in_hse06_ev": 3.63, "below_conduction_edge_in_hse06_ev": 0.22}], "u_by_charge_in_hse06_ev": {"0": 0.7, "−1": -1.67}, "gained_by_the_glass_itself_in_hse06_ev": 0.36, "gained_by_the_glass_itself_in_r2scan_ev": 0.45, "states_in_hse06": [{"charge": "+1", "unpaired_electrons": 1, "carriers": "on or beside the defect", "lowest_of_the_charges_tried_at_fermi_levels": "below 2.16 eV", "formation_energy_in_hse06_ev": -1.32, "formation_energy_in_r2scan_ev": -0.67, "correction_included_in_hse06_ev": 0.03, "bonds_of_the_added_O": "O at 1.28, W at 2.12 Å", "O_atoms_that_moved_over_1.2_angstrom_and_may_have_moved_the_defect": 2, "new_bonds_between_anions": ["O58–O109 at 1.28 Å"], "atoms_with_most_spin": [{"atom": "O58", "spin": 0.52, "from_the_added_atom_angstrom": 1.3, "bonds": "O at 1.28, W at 2.22 Å"}, {"atom": "O109", "spin": 0.45}], "unpaired_electrons_tried_in_either_method": [1, 3], "starts": {"HSE06": 1, "r²SCAN": 36}, "largest_force_ev_per_angstrom": 0.035, "relaxed_positions_of_atoms_that_moved_over_0.15_angstrom": {"O1": [3.64, 6.34, 3.78], "O2": [7.66, 9.14, 0.61], "O3": [9.43, 2.6, 4.56], "O5": [6.1, 2.01, -1.09], "O6": [10.66, 14.05, 4.23], "O7": [8.74, 13.95, 0.1], "O8": [1.57, 3.13, 11.8], "O9": [1.36, 9.36, 4.75], "O10": [8.13, 1.32, 1.95], "O11": [3.46, 6.19, 8.81], "O12": [8.42, 11.19, 5.16], "O13": [6.95, 13.09, 9.06], "O14": [10.27, 10.34, 7.15], "O15": [6.51, 2.55, 10.33], "O17": [5.11, 10.16, -0.15], "O18": [4.6, 2.07, 2.02], "O20": [3.58, 11.44, 3.3], "O21": [6.01, 5.42, 2.65], "O23": [11.08, 13.13, 6.54], "O24": [1.84, 2.57, 2.74], "O25": [0.24, 7.87, 0.73], "O26": [0.95, 6.59, 4.61], "O28": [2.63, 7.34, 6.32], "O30": [5.87, 12.13, 4.48], "O32": [6.35, 11.43, 7.1], "O34": [4.28, 14.0, 3.23], "O35": [3.49, 3.64, 9.89], "O36": [6.13, 10.8, 2.36], "O37": [5.64, 4.48, 8.4], "O38": [3.16, 1.43, 5.13], "O39": [2.09, 9.36, 2.36], "O40": [11.39, 11.48, 4.78], "O41": [1.79, 4.31, 5.28], "O42": [4.02, 5.18, 6.39], "O43": [-1.19, 8.21, 5.09], "O45": [10.04, 1.67, 7.01], "O46": [5.03, 12.58, 13.06], "O47": [3.01, 0.13, 7.63], "O48": [6.9, 2.77, 3.66], "O50": [4.12, 4.51, 1.5], "O53": [7.91, 11.94, 13.52], "O55": [3.32, 14.43, 12.05], "O57": [5.47, 14.88, 10.7], "O58": [2.03, 14.91, 9.67], "O60": [0.86, 11.79, 2.81], "O62": [7.79, 1.05, 8.54], "O63": [6.45, 11.62, 11.15], "O66": [6.66, 3.24, 1.11], "O67": [6.78, -0.14, 10.93], "O68": [8.75, 12.8, 6.92], "O69": [6.71, 13.47, 2.21], "O70": [5.38, 7.98, 1.98], "O71": [1.44, 5.11, 7.81], "O72": [2.37, 8.59, -1.08], "O73": [3.32, 6.8, 13.41], "O74": [4.31, 3.43, 3.97], "O75": [2.93, 7.09, 1.1], "O76": [0.98, 6.8, 9.96], "O77": [-0.8, 4.7, 6.04], "O80": [7.84, 10.38, 9.13], "O81": [8.03, 13.8, 4.41], "W82": [-0.56, 1.36, 7.63], "W83": [6.5, 11.39, 9.32], "W84": [9.2, 15.07, 4.19], "W85": [5.64, 3.65, 2.64], "W87": [3.28, 12.71, 12.52], "W89": [2.89, 2.37, 11.09], "W90": [3.27, 1.9, 3.3], "W91": [6.0, 1.11, 9.64], "W93": [2.8, 5.93, 5.22], "W94": [10.0, 11.55, 6.02], "W96": [0.41, 8.03, 5.54], "W97": [6.1, 9.44, 1.17], "W98": [1.77, 7.05, 8.51], "W99": [6.89, 12.87, 12.58], "W103": [5.32, 12.59, 2.57], "W104": [9.78, 14.4, 7.56], "W105": [0.56, 3.95, 6.66], "W106": [3.99, 4.52, 8.21], "W107": [4.59, 6.24, 1.41], "W108": [7.0, 12.41, 5.82], "O109": [1.74, 1.95, 9.36]}}, {"charge": "0", "unpaired_electrons": 0, "carriers": "on or beside the defect", "formation_energy_in_hse06_ev": 0.94, "formation_energy_in_r2scan_ev": 0.81, "bonds_of_the_added_O": "O at 1.41, W at 1.89 Å", "O_atoms_that_moved_over_1.2_angstrom_and_may_have_moved_the_defect": 1, "new_bonds_between_anions": ["O8–O109 at 1.41 Å"], "other_minima": [{"uncorrected_energy_over_this_in_hse06_ev": 0.63, "unpaired_electrons": 0}], "unpaired_electrons_tried_in_either_method": [0, 2], "starts": {"HSE06": 2, "r²SCAN": 33}, "largest_force_ev_per_angstrom": 0.026, "relaxed_positions_of_atoms_that_moved_over_0.15_angstrom": {"O1": [3.39, 6.22, 3.78], "O2": [7.68, 8.84, 0.83], "O3": [9.38, 2.68, 3.91], "O4": [0.69, 1.99, 6.62], "O5": [5.85, 1.98, -1.17], "O6": [10.79, 13.98, 4.16], "O7": [8.5, 13.9, -0.03], "O8": [1.49, 3.49, 11.19], "O9": [1.27, 9.35, 4.78], "O10": [8.13, 1.25, 1.83], "O11": [3.33, 6.07, 8.76], "O13": [7.02, 13.19, 9.06], "O16": [5.33, 1.73, 7.85], "O17": [5.2, 9.94, -0.08], "O18": [4.36, 1.95, 1.94], "O19": [3.88, 8.92, 11.01], "O22": [-0.91, 11.71, 11.05], "O25": [0.2, 7.84, 0.72], "O26": [0.71, 6.59, 4.7], "O28": [2.46, 7.3, 6.32], "O29": [1.42, 13.61, 7.63], "O31": [4.73, 12.3, 0.9], "O35": [3.47, 3.47, 9.75], "O36": [6.19, 10.68, 2.42], "O37": [5.57, 4.5, 8.29], "O38": [2.98, 1.25, 5.09], "O39": [2.02, 9.34, 2.38], "O41": [1.49, 4.26, 5.29], "O42": [3.8, 5.09, 6.33], "O43": [-1.31, 8.33, 5.21], "O44": [9.76, 16.41, -0.17], "O45": [10.34, 1.66, 7.28], "O46": [5.15, 12.28, 13.16], "O47": [3.08, 0.0, 7.58], "O48": [6.69, 2.56, 3.59], "O50": [3.94, 4.44, 1.49], "O53": [8.05, 11.95, 13.3], "O54": [3.59, 11.65, 11.0], "O55": [3.52, 14.15, 12.12], "O56": [1.47, 12.24, 12.33], "O57": [5.38, 14.97, 10.6], "O58": [2.69, 15.28, 9.79], "O60": [0.96, 11.83, 2.86], "O62": [7.78, 1.12, 8.45], "O64": [8.18, 1.38, 5.75], "O66": [6.44, 3.08, 1.06], "O67": [6.7, 0.01, 10.9], "O70": [5.3, 7.87, 2.15], "O71": [1.2, 5.1, 7.8], "O72": [2.34, 8.51, -1.08], "O73": [3.3, 6.75, 13.53], "O74": [4.1, 3.26, 3.94], "O75": [2.89, 7.07, 1.14], "O76": [0.94, 6.79, 10.0], "O77": [-1.12, 4.38, 6.19], "O79": [-0.44, 2.96, 8.49], "O80": [7.92, 10.48, 9.11], "W82": [0.17, 1.29, 8.33], "W84": [9.52, 15.24, 4.08], "W87": [3.42, 12.46, 12.61], "W89": [2.79, 2.14, 11.0], "W90": [3.08, 1.74, 3.26], "W91": [5.97, 1.18, 9.53], "W92": [7.37, 1.71, 0.17], "W93": [2.57, 5.85, 5.24], "W96": [0.29, 8.08, 5.63], "W97": [6.12, 9.26, 1.31], "W98": [1.68, 7.01, 8.52], "W99": [6.9, 12.79, 12.42], "W100": [3.27, 10.0, 9.89], "W105": [0.38, 3.85, 6.73], "W106": [3.91, 4.4, 8.21], "O109": [1.13, 2.32, 11.88]}}, {"charge": "−1", "unpaired_electrons": 1, "carriers": "on or beside the defect", "formation_energy_in_hse06_ev": 3.9, "formation_energy_in_r2scan_ev": 2.98, "correction_included_in_hse06_ev": -0.01, "bonds_of_the_added_O": "W at 1.68 Å", "O_atoms_that_moved_over_1.2_angstrom_and_may_have_moved_the_defect": 2, "atoms_with_most_spin": [{"atom": "O8", "spin": 0.88, "from_the_added_atom_angstrom": 2.9, "bonds": "W at 1.88 Å"}], "other_minima": [{"uncorrected_energy_over_this_in_hse06_ev": 0.17, "unpaired_electrons": 1, "carriers": "some trapped elsewhere in the film"}, {"uncorrected_energy_over_this_in_hse06_ev": 0.63, "unpaired_electrons": 1}], "unpaired_electrons_tried_in_either_method": [1], "starts": {"HSE06": 3, "r²SCAN": 36}, "largest_force_ev_per_angstrom": 0.025, "relaxed_positions_of_atoms_that_moved_over_0.15_angstrom": {"O2": [7.72, 8.63, 1.04], "O5": [5.92, 1.8, -0.78], "O7": [8.71, 13.83, 0.26], "O8": [3.83, 4.58, 11.75], "O13": [6.93, 13.29, 9.12], "O15": [6.6, 2.77, 10.14], "O16": [5.36, 1.79, 7.87], "O17": [5.29, 9.73, 0.05], "O19": [3.84, 8.8, 10.83], "O22": [-0.89, 11.68, 11.04], "O25": [0.23, 7.69, 0.78], "O31": [4.75, 12.16, 0.99], "O35": [3.43, 3.84, 9.48], "O36": [6.27, 10.6, 2.53], "O37": [5.62, 4.62, 7.93], "O38": [3.01, 1.19, 5.09], "O44": [9.82, 16.36, -0.1], "O46": [5.18, 12.27, 13.23], "O47": [3.1, 0.1, 7.65], "O50": [4.11, 4.41, 1.48], "O52": [2.46, 8.75, 8.59], "O53": [8.1, 11.95, 13.31], "O54": [3.58, 11.51, 11.06], "O55": [3.37, 13.97, 12.16], "O56": [1.46, 12.01, 12.46], "O57": [5.38, 15.36, 10.67], "O60": [1.11, 11.87, 2.72], "O61": [1.4, 10.22, 0.07], "O62": [7.82, 1.09, 8.59], "O65": [0.12, 7.55, 7.33], "O67": [6.55, 0.12, 10.98], "O70": [5.26, 7.83, 2.4], "O71": [1.26, 5.18, 7.54], "O72": [2.35, 8.4, -1.1], "O73": [3.5, 6.87, 13.72], "O75": [2.95, 7.02, 1.07], "O76": [1.04, 6.75, 9.81], "O77": [-1.16, 4.69, 5.93], "O80": [7.95, 10.6, 9.19], "W83": [6.55, 11.54, 9.19], "W87": [3.4, 12.37, 12.68], "W89": [3.27, 2.91, 11.11], "W91": [5.98, 1.32, 9.57], "W92": [7.47, 1.69, 0.34], "W95": [0.32, 10.77, 11.94], "W97": [6.16, 9.13, 1.48], "W98": [1.69, 7.11, 8.31], "W99": [6.89, 12.84, 12.57], "W100": [3.26, 10.02, 9.85], "W103": [5.4, 12.38, 2.67], "W107": [4.54, 6.14, 1.59], "O109": [1.61, 2.8, 11.31]}}, {"charge": "−2", "unpaired_electrons": 0, "lowest_of_the_charges_tried_at_fermi_levels": "above 2.16 eV", "formation_energy_in_hse06_ev": 5.18, "formation_energy_in_r2scan_ev": 3.63, "correction_included_in_hse06_ev": -0.01, "bonds_of_the_added_O": "W at 1.70 Å", "O_atoms_that_moved_over_1.2_angstrom_and_may_have_moved_the_defect": 3, "other_minima": [{"uncorrected_energy_over_this_in_hse06_ev": 0.12, "unpaired_electrons": 0}], "unpaired_electrons_tried_in_either_method": [0, 2], "starts": {"HSE06": 2, "r²SCAN": 21}, "largest_force_ev_per_angstrom": 0.023, "relaxed_positions_of_atoms_that_moved_over_0.15_angstrom": {"O2": [7.78, 8.59, 1.29], "O5": [6.16, 2.28, -1.0], "O8": [3.29, 5.47, 11.96], "O9": [1.14, 9.4, 4.61], "O11": [3.4, 6.2, 8.48], "O15": [6.3, 2.62, 10.37], "O16": [5.19, 1.6, 8.06], "O17": [5.51, 9.81, 0.02], "O18": [4.66, 2.02, 1.95], "O19": [3.86, 8.87, 10.85], "O21": [5.86, 5.38, 3.06], "O22": [-0.82, 11.77, 10.98], "O24": [1.84, 2.18, 2.56], "O25": [0.17, 7.54, 0.81], "O27": [1.42, 10.2, 10.49], "O30": [6.0, 11.99, 4.59], "O31": [4.75, 12.17, 0.99], "O34": [4.52, 13.77, 3.23], "O35": [3.41, 3.82, 9.64], "O36": [6.1, 10.44, 2.51], "O37": [5.58, 4.45, 8.02], "O38": [3.15, 1.29, 5.05], "O39": [1.93, 9.44, 2.22], "O43": [-1.41, 8.39, 5.16], "O46": [5.08, 12.61, 13.01], "O47": [2.97, -0.02, 7.53], "O50": [4.3, 4.68, 1.4], "O53": [7.86, 12.09, 13.47], "O54": [3.44, 11.55, 11.01], "O55": [2.88, 13.96, 12.12], "O56": [1.39, 11.7, 12.64], "O57": [5.7, 14.46, 11.0], "O60": [1.0, 11.97, 2.77], "O61": [1.02, 10.01, -0.17], "O66": [6.73, 3.35, 1.25], "O69": [6.94, 13.03, 2.25], "O70": [5.16, 7.95, 2.79], "O71": [1.24, 5.17, 7.56], "O72": [2.44, 8.32, -1.02], "O73": [3.57, 7.58, 14.07], "O74": [4.14, 3.32, 3.87], "O75": [2.91, 7.13, 1.23], "O76": [1.03, 6.76, 9.82], "O77": [-1.16, 4.73, 5.89], "O79": [-0.71, 3.18, 8.1], "O80": [7.94, 10.37, 9.2], "W83": [6.64, 11.44, 9.25], "W85": [5.64, 3.6, 2.75], "W87": [3.31, 12.43, 12.66], "W88": [1.59, 8.42, 0.7], "W89": [3.07, 3.86, 11.49], "W90": [3.32, 1.68, 3.19], "W91": [5.99, 1.09, 9.7], "W95": [0.26, 10.63, 11.85], "W97": [6.13, 8.91, 1.42], "W99": [6.91, 13.04, 12.46], "W100": [3.28, 10.07, 9.84], "W103": [5.51, 12.24, 2.64], "W106": [3.91, 4.48, 7.95], "W107": [4.5, 6.4, 1.83], "W108": [7.2, 12.51, 5.78], "O109": [1.44, 3.48, 11.78]}}]}